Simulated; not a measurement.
{"formula": "CeMnGe", "space_group": "P4/nmm", "property": "surface energy and work function", "of": {"face": "(1 0 1)", "termination": "Ge, with Mn at 0.75 Å beneath it as cut"}, "method": {"name": "r²SCAN on a slab", "program": "dft"}, "notes": ["The slab is bare and stoichiometric. A learned potential (PET-OMat) chose its cut and starting positions, from which r²SCAN relaxed it.", "The remaining notes are on the crystal's structure and ground state.", "r²SCAN leaves the 4f electron of trivalent Ce at the Fermi level, which can make an insulator a metal. A partly filled 4f shell has several states in r²SCAN, and a calculation can end in one that is up to 0.1 eV per atom above the lowest.", "r²SCAN can give a metal moments that are too large, or that the real one lacks, and can choose the wrong order.", "r²SCAN's large moments on Mn made several metals' volumes over 5% too large in our tests."], "caution": "Some of these results are doubtful; see the notes after them.", "structure": {"origin_choice": 2, "cell": {"a": 4.205, "c": 7.432}, "sites": [["Ce", "2c", 0.25, 0.25, 0.3401], ["Mn", "2a", 0.75, 0.25, 0], ["Ge", "2c", 0.25, 0.25, 0.7895]], "relaxed_in": "r²SCAN", "starting_structure": "a calculated one from the Materials Project", "slab": {"atoms": 36, "thickness_A": 10.9, "surface_cell": {"a": 4.23, "b": 17.05, "gamma": 90.0}}}, "values": {"surface_energy_J_per_m2": null, "work_function_eV": null}, "ground_state": {"method": "r²SCAN", "program": "dft", "energy_above_hull_meV_per_atom": 0, "magnetic_order": "antiferromagnetic"}, "notes_on_the_results": {"notes": ["The slab, or the cell that it's set against, may not have kept the crystal's state of spins and orbitals. So its figures are unreliable, and none is given as a value.", "The cut breaks 16.6 Ce–Ge (3.13 to 3.34 Å), 5.5 Ce–Ce (3.81 Å), 5.5 Ce–Mn (3.26 Å), 5.5 Mn–Ge (2.63 Å) and 5.5 Mn–Mn (2.97 Å) bonds per nm², for the two new faces together.", "The remaining notes are on the crystal's structure and ground state.", "In its magnetic order, a distortion strains the crystal by up to 0.7% and shifts atoms by up to 0.03 Å, which is averaged out in the structure that is given."], "on_the_method": {"known_error": "None applies, since it gives no value."}}, "run_times": {"this_property": ["The learned potential PET-OMat, first guess at the structure, which DFT may not use (12 atoms): 10 s on 4 vCPUs (AMD EPYC).", "The learned potential PET-OMat, screening and relaxations of candidate slabs, 3 runs (at most 96 atoms): from 47 s (1 face) to 3.3 min (12 faces) on 16 vCPUs (AMD EPYC), summing to 5.2 min.", "r²SCAN relaxation in a fixed cell, 2 runs (spin-polarised, cell with vacuum): 2.6 min (12 atoms, 81 k-points, 4 steps) and 36 min (36 atoms, 27 k-points, 7 steps) on 16 vCPUs (AMD EPYC).", "r²SCAN relaxation in a fixed cell (36 atoms, 27 k-points, spin-polarised, cell with vacuum, 8 steps): 2.7 h on 32 vCPUs (AMD EPYC).", "r²SCAN single point, 4 runs (12 atoms, spin-polarised): from 2.0 min (845 k-points) to 3.8 min (936 k-points) on 16 vCPUs (AMD EPYC), summing to 11 min.", "r²SCAN single point, 2 runs (36 atoms, 52 k-points, spin-polarised, cell with vacuum): 1.9 to 3.3 h each on 32 vCPUs (Intel Xeon).", "r²SCAN single point, with its SCF unconverged, 2 runs (36 atoms, 52 k-points, spin-polarised, cell with vacuum): 33 to 61 min each on 16 vCPUs (AMD EPYC).", "r²SCAN relaxation in a fixed cell, with its SCF unconverged, 2 runs (36 atoms, 27 k-points, spin-polarised, cell with vacuum): 23 to 39 min each on 16 vCPUs (AMD EPYC).", "r²SCAN relaxation in a fixed cell, unfinished (36 atoms, 27 k-points, spin-polarised, cell with vacuum): 5.0 h on 32 vCPUs (AMD EPYC).", "Together these used 469 vCPU-hours.", "These runs were for 4 cuts of its faces together."]}}